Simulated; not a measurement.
{"conductor": "PtAl (B20)", "space_group": "P2_13 (198)", "shape": "a free-standing wire along [100]", "atoms_in_the_bare_cut's_repeat": "Al12Pt12", "nominal_diameter_nm_at_r²SCAN's_lattice": 0.95, "series": ["The wires of PtAl (B20) along [100]"], "about": "The ballistic conductance counts the channels that are open along the current, with the atoms at rest. It's the most that this perfect periodic structure could pass, with ideal contacts, and isn't a resistivity: a real line conducts far less once it's longer than a mean free path, and roughness can scatter its surface's states most.", "method": "Plane-wave PAW DFT in VASP, in r²SCAN, PBEsol, RPBE and PBEsol+SOC, at 450 eV, with the datasets Al and Pt, about 11 Å of vacuum and no dipole correction. The structure is r²SCAN's, and in PBEsol and RPBE it's scaled evenly to that method's own bulk volume, without being relaxed again. PBEsol+SOC adds spin–orbit coupling to PBEsol's converged potential, without further self-consistency. The self-consistent run, which gives the work function, has a Gaussian smearing of 0.06 eV, and k-points that span 60 Å or more. In its fixed potential we took the bands and their slopes at 49 k-points in r²SCAN, on a mesh that is 3 times as fine near the Fermi level. Our own script then continued each level linearly across its cell of that mesh, found the chemical potential at 300 K, and averaged the number of open channels over the electrons' energies. The bulk's values are calculated likewise, along the same direction. The nominal diameter and cross-section are those of a cylinder that holds the conductor's atoms at the bulk's mean volume for an atom. The excess energy is at 0 K, over as much of the bulk crystal as its atoms make. 1 fΩ m² is 10⁻¹⁵ Ω m², and one quantum is 77.5 µS.", "structure_found_by": "Of the round cuts of about this diameter through the crystal, we took the one that breaks the fewest bonds for its girth and keeps near the formula, by a count of bonds and not by DFT. It keeps r²SCAN's bulk lattice along its axis, in the shortest repeat. PBEsol relaxed all its atoms, both as cut and from a shaken start with no symmetry. The shaken one ended no lower, to within 8 meV, so r²SCAN then relaxed the other. Longer repeats and other packings weren't searched, so it needn't be the lowest form, and a real wire might reconstruct or break up. r²SCAN's relaxation has 0.1 eV of smearing, and k-points that span 40 Å or more. With those it also tried a start with parallel moments and one with mixed signs. No moment of 0.1 μB stayed that lowers the cell by 3 meV, so the final runs start with no spin. r²SCAN was also searched again with its final run's settings, from parallel and mixed moments, and the lowest settled state is taken if it's over 3 meV lower, in that method alone and with no further relaxation.", "tests": "Our sums gave free electrons' exact conductance within 1% in one, two and three dimensions, but they can miscount at a node or a small gap, usually upwards, unless the mesh there is very fine. Several metals' bulk conductances are within about 1% of those that a second code, our DFT code, gave by another method, and CoSi's and CuAl2's within 3%. A finer mesh moved most tested bulks' by at most about 1%. In six wires, of Cu, Ru, Mo, NiAl, CoSi and NbAs, a cutoff of 600 eV, 5 Å more vacuum or denser k-points in the self-consistent run moved r²SCAN's conductance by at most 1.3%, its excess energy by 0.2% and its work function by 0.09 eV (2%). Two other settings matter more. ", "lab_check": "The conductance hasn't been checked against measurements. The work functions missed our check, on 24 clean faces of ten elements, in films of 1.5 nm or more, against Derry, Kern and Worth's recommended values (as arXiv:1902.07811 quotes them). On average r²SCAN's were 0.28 eV (5.9%) off, PBEsol's 0.20 eV (4.2%) and RPBE's 0.41 eV (8.7%), mostly too low, where our mark was 5%. Their changes between faces were 38 to 43% off, against a mark of 35%, though about 89% had the right sign.", "doubts": ["Some of these results are doubtful; see the notes after them."], "results": {"r²SCAN": {"ballistic_conductance_along": {"[100]": {"in_quanta_of_2e2_over_h": 2.88, "per_area_of_the_cross_section_per_fOhm_m2": 0.312, "the_bulk's_per_fOhm_m2": 0.202, "over_the_bulk's": 1.54, "quanta_with_the_chemical_potential_shifted_by_eV": {"-0.2": 3.22, "-0.1": 1.5, "+0.1": 5.02, "+0.2": 3.1}, "conductivity_over_the_bulk's_if_all_states_had_one_lifetime": 0.699}}, "density_of_states_at_the_chemical_potential_per_eV_and_atom_of_the_conductor": 0.419, "the_bulk's_density_of_states": 0.136, "work_function_eV": 4.71, "excess_energy_eV_per_atom": 0.734, "excess_energy_per_nominal_surface_J_m2": 1.93}, "PBEsol": {"lengths_scaled_by": 0.9981, "ballistic_conductance_along": {"[100]": {"in_quanta_of_2e2_over_h": 2.85, "per_area_of_the_cross_section_per_fOhm_m2": 0.31, "the_bulk's_per_fOhm_m2": 0.209, "over_the_bulk's": 1.49, "quanta_with_the_chemical_potential_shifted_by_eV": {"-0.2": 3.49, "-0.1": 1.85, "+0.1": 4.88, "+0.2": 3.02}, "conductivity_over_the_bulk's_if_all_states_had_one_lifetime": 0.67}}, "density_of_states_at_the_chemical_potential_per_eV_and_atom_of_the_conductor": 0.441, "the_bulk's_density_of_states": 0.149, "work_function_eV": 4.73, "excess_energy_eV_per_atom": 0.765, "excess_energy_per_nominal_surface_J_m2": 2.02}, "RPBE": {"lengths_scaled_by": 1.0133, "ballistic_conductance_along": {"[100]": {"in_quanta_of_2e2_over_h": 2.94, "per_area_of_the_cross_section_per_fOhm_m2": 0.311, "the_bulk's_per_fOhm_m2": 0.232, "over_the_bulk's": 1.34, "quanta_with_the_chemical_potential_shifted_by_eV": {"-0.2": 3.42, "-0.1": 1.91, "+0.1": 4.86, "+0.2": 3.25}, "conductivity_over_the_bulk's_if_all_states_had_one_lifetime": 0.596}}, "density_of_states_at_the_chemical_potential_per_eV_and_atom_of_the_conductor": 0.511, "the_bulk's_density_of_states": 0.185, "work_function_eV": 4.55, "excess_energy_eV_per_atom": 0.602, "excess_energy_per_nominal_surface_J_m2": 1.54}, "PBEsol+SOC": {"lengths_scaled_by": 0.9981, "ballistic_conductance_along": {"[100]": {"in_quanta_of_2e2_over_h": 2.64, "per_area_of_the_cross_section_per_fOhm_m2": 0.287, "the_bulk's_per_fOhm_m2": 0.198, "over_the_bulk's": 1.45, "quanta_with_the_chemical_potential_shifted_by_eV": {"-0.2": 3.3, "-0.1": 2.07, "+0.1": 4.08, "+0.2": 3.04}, "conductivity_over_the_bulk's_if_all_states_had_one_lifetime": 0.734}}, "density_of_states_at_the_chemical_potential_per_eV_and_atom_of_the_conductor": 0.42, "the_bulk's_density_of_states": 0.167}}, "agreement_on_the_conductance_per_area": {"[100]": {"range_across_methods_as_percent_of_their_mean": 8, "it_is": "above the bulk's in every method"}}, "inside_the_wire": {"about": "In r²SCAN. The shares of the conductance along [100] weigh each state by its projections on the atoms' spheres, which favour d orbitals.", "a_bond_joins_atoms_of_the_ideal_cut_within_A": 3.12, "percent_of_the_bulk's_bonds_lost": 28, "mean_change_in_a_bond's_length_percent": -1.3, "widest_distance_across_between_nuclei_A": 8.6, "percent_of_atoms_that_lost_a_bond": 75, "percent_of_the_conductance_on_those": 79}, "structure_in_r²SCAN": {"repeat_A": [[4.8774, 0.0, 0.0]], "currents'_directions": {"[100]": [1.0, 0.0, 0.0]}, "atoms_A": [["Al", 0.716, 6.196, 9.29], ["Al", 3.204, 5.277, 7.687], ["Pt", 3.175, 6.077, 10.071], ["Pt", 1.619, 3.766, 9.158], ["Al", 4.133, 3.783, 10.099], ["Pt", 0.736, 5.257, 6.953], ["Pt", 4.187, 7.687, 7.692], ["Pt", 4.101, 2.813, 7.647], ["Pt", 0.885, 5.304, 11.71], ["Al", 1.765, 7.696, 6.888], ["Al", 1.678, 2.798, 6.757], ["Pt", 1.667, 8.488, 9.276], ["Al", 4.134, 8.562, 10.072], ["Al", 1.711, 7.79, 11.68], ["Pt", 3.206, 6.185, 5.346], ["Al", 3.264, 5.262, 12.52], ["Al", 1.739, 2.85, 11.691], ["Al", 4.101, 3.691, 5.253], ["Al", 0.614, 1.364, 9.348], ["Pt", 3.053, 1.527, 9.997], ["Pt", 4.143, 7.583, 12.354], ["Pt", 4.153, 3.002, 12.385], ["Al", 0.735, 6.182, 4.598], ["Pt", 1.657, 3.862, 4.571]]}, "notes_on_the_results": {"doubts": ["In r²SCAN, PBEsol, RPBE and PBEsol+SOC the conductance changes by over half within 0.1 eV of the chemical potential, so a small error in the levels would move it much."]}, "run_times": ["r²SCAN relaxation of a bulk crystal, in VASP, 2 runs (8 atoms): 48 to 188 s each on 16 vCPUs (AMD EPYC).", "r²SCAN bands of a bulk crystal, in VASP (8 atoms): 1,477 s on 32 vCPUs (AMD EPYC).", "PBEsol relaxation of a bulk crystal, in VASP, 2 runs (8 atoms): 23 to 57 s each on 16 vCPUs (AMD EPYC, Intel Xeon).", "PBEsol bands of a bulk crystal, in VASP (8 atoms): 867 s on 32 vCPUs (Intel Xeon).", "RPBE relaxation of a bulk crystal, in VASP, 2 runs (8 atoms): 16 to 48 s each on 16 vCPUs (Intel Xeon).", "RPBE bands of a bulk crystal, in VASP (8 atoms): 452 s on 32 vCPUs (AMD EPYC).", "PBEsol bands with spin–orbit coupling of a bulk crystal, in VASP (8 atoms): 1,218 s on 32 vCPUs (Intel Xeon).", "PBEsol relaxation of a wire, in VASP, 2 runs (24 atoms): 313 to 453 s each on 32 vCPUs (AMD EPYC).", "r²SCAN relaxation of a wire, in VASP (24 atoms): 477 s on 32 vCPUs (AMD EPYC).", "r²SCAN single point of a wire, in VASP, 4 runs (24 atoms): 406 to 1,722 s each on 32 vCPUs (AMD EPYC, Intel Xeon).", "r²SCAN bands of a wire, in VASP (24 atoms): 1,403 s on 32 vCPUs (Intel Xeon).", "r²SCAN single point of a bulk crystal, in VASP (8 atoms): 320 s on 16 vCPUs (AMD EPYC).", "PBEsol bands of a wire, in VASP (24 atoms): 770 s on 32 vCPUs (AMD EPYC).", "PBEsol single point of a bulk crystal, in VASP (8 atoms): 139 s on 16 vCPUs (Intel Xeon).", "RPBE bands of a wire, in VASP (24 atoms): 517 s on 32 vCPUs (AMD EPYC).", "RPBE single point of a bulk crystal, in VASP (8 atoms): 107 s on 16 vCPUs (Intel Xeon).", "PBEsol bands with spin–orbit coupling of a wire, in VASP (24 atoms): 3,430 s on 32 vCPUs (AMD EPYC)."]}